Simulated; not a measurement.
{"material": "amorphous SiO₂/largely crystalline HfO₂ with an oxide layer of 75% Sr and 25% Zr", "family": "dipole layers between amorphous silica and largely crystalline hafnia", "design": {"dopant": "Sr", "codopant": "Zr", "share": 25}, "added_cations_1e14_per_cm2": {"Sr": 5.44, "Zr": 1.81}, "method": "Learned potentials made this structure. NEP89 quenched the two films, and PET-MAD relaxed them, and then, with every mass set to 25 u, melted the middle of the stack at 5000 K, held it at 3200 K for 4.5 ps, cooled it to 1400 K in 9 ps and then to 100 K, and relaxed it. r²SCAN at 500 eV (PAW, Γ point, dipole correction) then relaxed it for up to 12 steps, towards 0.12 eV/Å. Atoms tagged 0 stayed where the potentials put them, and those tagged 2 moved as one body. The undoped stacks' and crystalline oxides' values were calculated beforehand in the DFT code, with the same PAW files. A threshold shift is the vacuum step of a blank, which is the same stack with a layer of HfO₂, less this stack's.", "check_against_measurements": "This method missed its check: for six elements, differences between mean shifts were 0.32 V off, where 0.25 was allowed and predicting no change gives 0.44. That supports a large change's direction, and not its size. The other quantities are unchecked. Measured with Sr alone, in other stacks: the most negative of five caps of unknown dose (Kirsch et al., Applied Physics Letters, 2008), whose shifts were 0.25 to 0.6 V in size (Sivasubramani et al., VLSI Symposium 2007). No measured shift was compared for Zr.", "limits": "There is no silicon channel, gate metal or fixed charge, and the layer was put at the interface by hand. The potentials have no explicit long-range electrostatics. PET-MAD's energies favour large dipoles more than r²SCAN's do, so it probably exaggerates differences between layers. The slab's free faces can set its gap. The melt's height is fixed by an assumed volume for each oxide, which the added thickness mostly repeats.", "note": "This is one small glass. Its step scatters from glass to glass by 0.6 to 1.2 V, depending on the layer, so only the mean of many is a prediction. A state's shares are as the DFT code divides it among the atoms, and another division would give other shares.", "zero_of_the_shifts": "The blank only adds HfO₂ to HfO₂, which should shift nothing, yet its vacuum step lies 0.26 ± 0.05 V from that of the stack with no layer, for an unknown cause. So the zero of these shifts is unsure by about that much, and those from the blank were mostly more negative than the measured ones.", "threshold_shift_of_all_cells_V": {"mean": -1.057, "standard_error": 0.075, "cells": 128, "mean_from_the_stack_with_no_layer": -0.793}, "r2SCAN": {"vacuum_step_hafnia_less_silica_eV": -0.158, "slab_gap_eV": 3.73, "highest_filled_state_shares": {"Si": 0.0, "O": 0.94, "Hf": 0.04, "Zr": 0.02, "Sr": 0.01}, "lowest_empty_state_shares": {"Si": 0.21, "O": 0.72, "Hf": 0.0, "Zr": 0.0, "Sr": 0.06}, "threshold_shift_V": -1.535, "largest_force_left_eV_per_angstrom": 0.109, "dopants": {"Sr": {"effective_coordination_number": 5.05, "oxygen_bond_angstrom": 2.482, "share_of_its_oxygens_on_Si": 0.65, "share_of_its_oxygens_on_Hf": 0.43}, "Zr": {"effective_coordination_number": 4.11, "oxygen_bond_angstrom": 2.024, "share_of_its_oxygens_on_Si": 0.33, "share_of_its_oxygens_on_Hf": 0.56}}, "Si_O_Si_bridges": 41, "oxygens_on_one_Si": 14, "O_O_bonds": 0}, "structure_from_the_learned_potentials": {"cell_angstrom": [10.5, 10.5, 29.0], "elements": "Si O O O O O Si O O O O O Si Si O Si O O O Si O O O Si O Si Si Si O O Si Si O Si Si Si O O O Si Si O Si O O Si O O O O O Si O Si O O O O Si O Si O Si O O O O O O O O O O O O O O O Hf Hf O O O O O Hf Hf Hf Hf O O O O O O O Hf O Hf Hf O Hf O Hf Hf O O O O O Hf O O O O O O Hf O O O Hf O O Hf Hf O Hf O O Hf O Hf Hf O Hf O O O O O O Hf Hf Zr O O Sr O O O O Sr Sr O O O O Zr Sr Sr Sr", "tags": "110111110011111110000100100001110110001000001000001010101010001011100111111222121221212111212211212222212221112112122112121111122212212211122211111111111111111111", "positions_angstrom": [[0.019, 1.77, 11.782], [8.193, 2.065, 15.445], [5.498, 1.942, 7.735], [5.586, 8.058, 11.849], [0.801, 0.46, 12.192], [3.091, 7.074, 10.431], [2.151, 6.391, 9.371], [9.92, 6.809, 11.499], [8.62, 5.064, 6.635], [3.021, 6.167, 7.942], [10.194, 6.605, 14.301], [7.537, 5.678, 11.503], [6.421, 8.889, 10.797], [4.49, 3.549, 12.582], [5.43, 4.916, 12.71], [5.07, 0.046, 16.542], [7.158, 6.523, 13.958], [2.45, 4.68, 5.732], [6.457, 4.384, 7.964], [3.416, 8.642, 6.196], [3.221, 0.674, 7.375], [8.307, 6.071, 9.171], [1.993, 8.897, 6.992], [6.089, 3.212, 6.913], [3.876, 4.116, 17.991], [8.752, 9.887, 7.257], [2.376, 6.126, 6.427], [6.188, 8.374, 7.747], [5.011, 3.895, 5.909], [4.002, 1.352, 9.802], [1.801, 4.389, 11.447], [4.856, 0.938, 11.196], [9.232, 0.253, 5.958], [7.014, 5.253, 13.006], [8.747, 2.873, 14.144], [0.744, 7.982, 7.519], [3.233, 3.182, 7.728], [9.786, 8.64, 7.43], [0.98, 7.518, 9.05], [7.53, 5.58, 7.751], [8.826, 3.444, 6.536], [0.48, 1.343, 7.575], [0.002, 1.269, 6.016], [3.533, 9.895, 5.166], [1.515, 4.995, 9.936], [3.462, 3.5, 6.128], [7.404, 2.807, 6.065], [4.726, 8.61, 7.13], [8.807, 0.345, 8.577], [3.287, 2.171, 5.222], [6.67, 3.313, 18.498], [3.953, 1.818, 8.277], [7.966, 8.281, 10.735], [2.821, 0.724, 5.769], [3.424, 4.153, 11.457], [9.991, 2.781, 5.609], [5.332, 2.388, 11.79], [9.069, 2.975, 8.078], [8.501, 6.733, 10.696], [6.768, 6.92, 7.329], [9.789, 1.638, 8.636], [0.836, 6.633, 6.589], [0.398, 6.731, 12.845], [7.237, 9.408, 7.083], [6.191, 0.008, 10.848], [10.117, 1.807, 10.185], [1.42, 7.94, 13.189], [3.229, 7.18, 5.515], [1.272, 0.677, 5.255], [1.349, 5.443, 12.565], [3.871, 3.168, 13.968], [5.899, 8.378, 9.316], [8.378, 7.136, 18.56], [0.866, 5.455, 20.0], [0.827, 8.76, 19.931], [10.096, 5.362, 23.785], [2.039, 5.368, 23.824], [7.607, 3.62, 22.016], [0.32, 3.844, 16.377], [0.891, 0.112, 23.405], [4.079, 10.251, 17.903], [10.133, 3.612, 21.828], [2.04, 8.861, 23.824], [5.649, 1.557, 16.721], [4.84, 5.374, 23.766], [10.174, 0.03, 19.644], [3.471, 8.866, 22.29], [10.205, 3.675, 19.715], [2.245, 5.469, 18.493], [6.861, 5.667, 16.535], [4.842, 1.873, 23.768], [1.812, 5.304, 16.35], [10.133, 7.114, 21.828], [4.882, 7.118, 21.807], [3.643, 8.919, 20.164], [9.006, 0.176, 17.928], [8.724, 5.37, 22.312], [9.505, 5.497, 16.932], [8.723, 1.87, 22.312], [0.891, 7.114, 23.406], [7.609, 7.122, 22.016], [6.132, 0.122, 23.4], [4.841, 8.871, 23.764], [2.219, 8.891, 18.396], [0.892, 3.613, 23.407], [2.353, 0.114, 22.006], [4.881, 3.617, 21.811], [3.565, 7.121, 18.199], [1.007, 7.14, 18.105], [3.632, 5.355, 20.2], [6.133, 3.621, 23.399], [6.769, 0.534, 18.901], [1.396, 0.283, 18.674], [7.281, 5.371, 23.829], [4.173, 1.882, 19.993], [2.355, 3.617, 22.009], [10.096, 8.87, 23.784], [7.718, 9.041, 18.063], [8.871, 5.163, 20.099], [2.043, 1.863, 23.824], [1.916, 8.887, 16.382], [6.133, 7.121, 23.396], [6.132, 5.59, 19.447], [6.108, 8.632, 19.355], [4.881, 7.13, 19.699], [7.797, 5.118, 18.193], [9.9, 3.879, 14.619], [3.472, 1.866, 22.292], [7.284, 1.873, 23.834], [7.605, 0.123, 22.018], [5.015, 3.791, 19.575], [7.281, 8.873, 23.83], [3.471, 5.369, 22.292], [5.079, 10.492, 19.7], [2.352, 7.117, 22.005], [8.723, 8.872, 22.31], [8.853, 8.993, 20.12], [1.205, 3.594, 18.372], [9.119, 3.28, 17.914], [4.88, 0.12, 21.811], [10.101, 1.863, 23.78], [10.131, 0.11, 21.825], [10.129, 7.131, 19.654], [7.617, 1.784, 17.43], [8.514, 6.609, 15.59], [7.556, 3.864, 13.572], [4.191, 10.389, 15.226], [2.133, 9.224, 11.261], [1.094, 3.014, 11.828], [3.862, 0.143, 12.133], [9.407, 1.863, 20.225], [8.522, 8.367, 16.271], [2.432, 1.109, 14.075], [4.586, 4.823, 15.735], [6.26, 9.448, 16.606], [3.63, 6.92, 14.919], [9.268, 2.06, 12.8], [1.375, 2.311, 15.868], [1.814, 7.246, 15.368], [5.126, 6.008, 10.466], [5.321, 8.457, 14.234], [2.81, 1.886, 17.657]]}, "structure_after_r2SCAN": {"cell_angstrom": [10.5, 10.5, 29.0], "elements": "Si O O O O O Si O O O O O Si Si O Si O O O Si O O O Si O Si Si Si O O Si Si O Si Si Si O O O Si Si O Si O O Si O O O O O Si O Si O O O O Si O Si O Si O O O O O O O O O O O O O O O Hf Hf O O O O O Hf Hf Hf Hf O O O O O O O Hf O Hf Hf O Hf O Hf Hf O O O O O Hf O O O O O O Hf O O O Hf O O Hf Hf O Hf O O Hf O Hf Hf O Hf O O O O O O Hf Hf Zr O O Sr O O O O Sr Sr O O O O Zr Sr Sr Sr", "tags": "110111110011111110000100100001110110001000001000001010101010001011100111111222121221212111212211212222212221112112122112121111122212212211122211111111111111111111", "positions_angstrom": [[0.158, 1.736, 11.721], [8.312, 1.973, 15.295], [5.498, 1.942, 7.735], [5.707, 8.061, 11.849], [0.884, 0.382, 12.062], [3.108, 7.044, 10.408], [2.159, 6.371, 9.357], [9.985, 6.74, 11.468], [8.62, 5.064, 6.635], [3.021, 6.167, 7.942], [10.478, 6.641, 14.242], [7.587, 5.591, 11.376], [6.519, 8.884, 10.777], [4.558, 3.497, 12.484], [5.491, 4.876, 12.673], [5.297, 0.194, 16.324], [7.383, 6.39, 13.815], [2.45, 4.68, 5.732], [6.457, 4.384, 7.964], [3.416, 8.642, 6.196], [3.221, 0.674, 7.375], [8.378, 6.07, 9.109], [1.993, 8.897, 6.992], [6.089, 3.212, 6.913], [4.088, 4.13, 17.745], [8.752, 9.887, 7.257], [2.376, 6.126, 6.427], [6.188, 8.374, 7.747], [5.011, 3.895, 5.909], [4.032, 1.308, 9.78], [1.912, 4.341, 11.361], [4.946, 0.912, 11.147], [9.232, 0.253, 5.958], [7.107, 5.137, 12.883], [8.807, 2.867, 14.058], [0.744, 7.982, 7.519], [3.233, 3.182, 7.728], [9.786, 8.64, 7.43], [0.99, 7.504, 9.044], [7.53, 5.58, 7.751], [8.826, 3.444, 6.536], [0.48, 1.343, 7.575], [0.002, 1.269, 6.016], [3.533, 9.895, 5.166], [1.544, 4.954, 9.873], [3.462, 3.5, 6.128], [7.404, 2.807, 6.065], [4.726, 8.61, 7.13], [8.807, 0.345, 8.577], [3.287, 2.171, 5.222], [6.92, 3.294, 18.436], [3.953, 1.818, 8.277], [8.047, 8.244, 10.677], [2.821, 0.724, 5.769], [3.541, 4.145, 11.327], [9.991, 2.781, 5.609], [5.432, 2.37, 11.688], [9.069, 2.975, 8.078], [8.573, 6.688, 10.651], [6.768, 6.92, 7.329], [9.789, 1.638, 8.636], [0.836, 6.633, 6.589], [0.57, 6.723, 12.74], [7.237, 9.408, 7.083], [6.293, 0.004, 10.787], [10.149, 1.827, 10.163], [1.606, 7.932, 12.985], [3.229, 7.18, 5.515], [1.272, 0.677, 5.255], [1.453, 5.381, 12.486], [3.894, 3.088, 13.837], [5.92, 8.38, 9.317], [8.512, 7.149, 18.371], [1.084, 5.512, 19.691], [1.043, 8.765, 19.621], [10.335, 5.385, 23.52], [2.278, 5.391, 23.559], [7.846, 3.642, 21.751], [0.476, 3.872, 16.192], [1.13, 0.135, 23.14], [4.286, 10.312, 17.643], [10.373, 3.634, 21.563], [2.28, 8.884, 23.56], [5.797, 1.715, 16.588], [5.08, 5.397, 23.501], [10.398, 0.052, 19.385], [3.711, 8.889, 22.025], [10.43, 3.696, 19.466], [2.474, 5.5, 18.214], [7.101, 5.499, 16.328], [5.082, 1.896, 23.503], [2.023, 5.275, 16.105], [10.372, 7.136, 21.563], [5.121, 7.141, 21.543], [3.849, 8.939, 19.894], [9.223, 0.17, 17.686], [8.963, 5.392, 22.047], [9.782, 5.56, 16.936], [8.963, 1.892, 22.047], [1.131, 7.137, 23.142], [7.848, 7.144, 21.752], [6.371, 0.145, 23.135], [5.08, 8.894, 23.499], [2.448, 8.948, 18.116], [1.132, 3.636, 23.142], [2.592, 0.137, 21.742], [5.12, 3.64, 21.547], [3.799, 7.144, 17.904], [1.264, 7.204, 17.742], [3.827, 5.388, 19.933], [6.373, 3.643, 23.134], [6.995, 0.549, 18.746], [1.619, 0.327, 18.419], [7.52, 5.394, 23.564], [4.343, 1.902, 19.742], [2.595, 3.64, 21.745], [10.336, 8.893, 23.519], [7.928, 9.047, 17.837], [9.11, 5.186, 19.877], [2.282, 1.886, 23.559], [2.155, 9.022, 16.088], [6.373, 7.144, 23.132], [6.314, 5.607, 19.223], [6.28, 8.654, 19.046], [5.076, 7.156, 19.44], [7.972, 5.103, 18.058], [9.74, 4.077, 14.597], [3.712, 1.889, 22.028], [7.523, 1.896, 23.569], [7.845, 0.146, 21.753], [5.201, 3.797, 19.348], [7.52, 8.896, 23.565], [3.711, 5.392, 22.027], [5.27, 10.52, 19.45], [2.592, 7.139, 21.74], [8.963, 8.895, 22.046], [9.086, 9.012, 19.853], [1.423, 3.605, 18.129], [9.317, 3.273, 17.678], [5.119, 0.142, 21.546], [10.34, 1.886, 23.516], [10.371, 0.133, 21.56], [10.344, 7.142, 19.337], [7.82, 1.782, 17.297], [8.757, 6.46, 15.439], [7.562, 3.683, 13.349], [4.481, 10.47, 14.987], [2.267, 9.24, 11.096], [1.282, 2.93, 11.724], [3.949, 0.11, 12.061], [9.629, 1.886, 19.953], [8.564, 8.25, 16.011], [2.487, 0.875, 14.005], [4.76, 4.785, 15.498], [6.543, 9.668, 16.404], [3.847, 6.953, 14.764], [9.489, 2.079, 12.792], [1.41, 2.303, 15.618], [2.03, 7.278, 15.23], [5.161, 6.054, 10.501], [5.676, 8.432, 14.265], [2.994, 1.934, 17.376]]}, "run_times": ["melt and quench of 2 cells with the learned potential PET-MAD, 64 runs (162 atoms): 3,407 to 6,170 s each on 4 vCPUs (AMD EPYC).", "r²SCAN relaxation, 128 runs (162 atoms): 111 to 1,262 s each on 16 vCPUs (AMD EPYC, Intel Xeon).", "HSE06 single point, 4 runs (162 atoms): 439 to 702 s each on 16 vCPUs (AMD EPYC)."]}